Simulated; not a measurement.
{"film": "amorphous In–Ga–Sn oxide (In:Ga:Sn = 4:1:1)", "defect": "one added H", "series": "Added H atoms in amorphous In–Ga–Sn oxide (In:Ga:Sn = 4:1:1), from site to site", "method": "Plane-wave PAW DFT in our DFT code, at the one k-point (¼, ¼, ¼) and at the film's own fixed lattice. r²SCAN found the structures, with the middle of a smooth cutoff at 330 eV in the searches and then at 540 eV. HSE06, DD-PBE0 and HISS are single points at those structures, at 510 eV. DD-PBE0 has 1/ε∞ = 0.254 of exact exchange, by the film's calculated ε∞, and HISS is a double range-separated hybrid. An even number of electrons was relaxed without spin, and then tested for a lower magnetic state in r²SCAN, but in the hybrids only at saddles with a narrow gap. \"HSE06, relaxed\" is no single point, but has each structure converged again in HSE06. At each charge DFT relaxed starting structures about the site, and for a full shell that stayed there a learned potential proposed more. The lowest form at the site was taken, which needn't be the lowest in the cell. Where hops were searched, it then settled, step by step, into any lower minimum that it reaches with its electrons kept, either over less than 0.2 eV or, if that minimum is no hop away, by a way no higher than its lowest hop. Values are for the settled form unless they say otherwise. H was searched throughout one sphere, of radius 3.5 Å about an O, so its forms lie at different places. At +1 it's a hydroxyl. At −1 it was searched as H⁻ on metal, and separately as a hydroxyl beside two electrons that metals trap within 4.2 Å of the H, and a level takes the lower of those in each method unless it says otherwise. That second search mostly began by drawing two metals together as the O between them made way, or by making room for a lone pair on any Sn, Sb or Ge. It had no learned potential, hops or settling, so how fast its form arises is unknown, and charge 0 wasn't started from it. A hop moves an O or H by over 1.5 Å to another site, or changes what an H is bonded to. It keeps any trapped electrons at every minimum and saddle on its way, and in r²SCAN has a barrier back of at least 0.15 eV. Its barrier is r²SCAN's highest saddle over the start, with no zero-point energy or correction for images. Where it has several, those within 0.1 eV of that one were tested too, and some lower ones, as where its prefactor is large. Its rate adds the waiting time over any of them that lengthens the wait by a quarter or more in some method. An untested one may still be the slowest. A rate is along that one way, and counts no time in any minimum but the start. A hop's end may fall further. A single hop may be undone, so these aren't the activation energies of diffusion. Climbing-image nudged elastic bands (NEBs) ran towards the likeliest neighbouring minima. A saddle was sought at each hump, and any that converged was relaxed down both sides, until saddles, or NEBs with no hump, joined the two ends, or a few rounds had run. The lowest hops found are given, with each sort of end in turn. Rates are from harmonic transition-state theory with quantum modes and no thermal expansion, times Skodje and Truhlar's tunnelling factor for a parabolic barrier. A prefactor is one saddle's rate divided by exp(−barrier/kT), so it includes the zero-point energy, which the barrier leaves out. Every method's rate has r²SCAN's prefactor, in which any other mode within 15 cm⁻¹ of zero counts as 15. The modes are the whole cell's, at the lower cutoff. Structures and charges are r²SCAN's. A metal counts as bonded to O and to H within 2.65 and 2.45 Å for In, 2.35 and 2.2 Å for Ga and 2.6 and 2.35 Å for Sn. A bond to O is broken or made if it passes that by 0.15 Å on both sides. Coordinates are in Å from the O, the vacant site, the H or the middle of two H.", "film's_making": "The film is modelled by 6 cubic and periodic cells of 155 atoms, with no surface and no hydrogen of their own. They're fully oxidised (In at +3, Ga at +3, Sn at +4), so no cation dopes them, and they have no carriers. A learned potential cooled each from a melt, at 30 K/ps from 1,900 to 700 K, at no pressure. Its cations began mixed at random, and cells so small can't show whether they would separate. r²SCAN relaxed the cells to zero pressure, though a cube keeps a shear stress, mostly of 1 to 2 GPa, and aged them: it put a vacancy (neutral, and +2) or a proton at each O, or a hydride beside each metal atom, relaxed, undid that and relaxed again, and kept forms that were over 0.04 eV lower with no O–O or metal–metal bond. A wider search can still find lower ones. A sputtered or ALD film isn't made so, and its structure may differ.", "known_errors": "A random sample of defects was repeated, across some tens of amorphous oxides of In or Sn with various other cations. At the same structures, 55 r²SCAN barriers differed in VASP by 0.04 eV (root mean square; 5% of their mean). Against the RPA at the same structures, 227 barriers differed by 14% of their mean in r²SCAN, 8% in HSE06, 7% in DD-PBE0 and 18% in HISS (root mean squares). On average r²SCAN's were 7% lower, and HISS's 7% higher. The following tests are of the same methods in amorphous In–Ga–Zn oxides, and not in this film. At 34 sites r²SCAN's search was repeated with twice the effort and another seed. Of their 50 lowest barriers, 37 stayed within 0.05 eV. The rest moved by a median of 24%, and three several-fold, mostly as the defect began in another form. At the full cutoff and with opposite finite differences, 12 hops' r²SCAN prefactors moved by 0.08 of a decade (root mean square; 20%), but the harmonic approximation itself wasn't tested. Converged again in cells eight times as large, in r²SCAN at the lower cutoff, 61 barriers moved by 0.10 eV (root mean square; 12% of their mean), and most where the defect rearranges the film widely. Nine more had saddles whose filled level lay over r²SCAN's conduction edge or within 0.3 eV of it, and at least four of those ionised. Even with their electrons kept at the defect, the nine fell by 25% on average (17% in HSE06 at those structures), and two by over 75%. ", "lab_check": "Nothing that this method gives for defects in this film has been checked against measurements. Against six measured amorphous oxides with Sn or Mg, HSE06's gaps were on average 31% too narrow, and HISS's and DD-PBE0's 12 and 15% off (root mean squares). What follows is of the same method in oxides of In, Ga and Zn alone. We found no measurement of single hops in a film, or of H⁻'s, so only H⁺'s long-range diffusion was tested. For H⁺ in crystalline In₂O₃, HSE06's diffusivity at 450 °C was 6 times the measured one, within our bar of 30 times, but its activation energy was 44% (0.21 eV) too high, which misses our bar of 25%. In amorphous InGaZnO₄, HSE06's diffusivity (a geometric mean of eight cells) was off from four measured ones by a factor of 12 (from the logarithms' root mean square), within the bar of 30, being about 12 times too low at 100 °C and 19 times too high at 400. Its activation energy was 54% (0.44 eV) over the slope through those four, which misses the bar of 25%, and the other methods' were 46 to 68% over. The search was widened after the first comparison, in which HSE06 had a factor of 14 and 61%. The four are from one study, by way of a later paper's figure, of films rich in H whose ratio we took to be 1:1:1, and don't lie on one line: deuterium's slope up to 200 °C is 0.89 eV, and H's from 300 °C is 1.29. In crystalline ZnO, where we set no bar as measured slopes disagree, HSE06's diffusivity at 300 °C was about 85 times two measured ones, which traps may lower. Models of films' anneals and transistors' drift that were built on like calculations have missed their tests against measurements.", "cell": {"atoms": "In40 Ga10 Sn10 O95", "side_Å": 12.58, "film's_density_g/cm³": 6.61}, "site": "cell 1, site 147, an O that was chosen at random, apart from its cell's others", "charges": [{"charge": "+1", "start": {"hydrogen_is": "a hydroxyl", "hydrogen": [{"nearest_O_Å": 0.979, "next_O_Å": 2.1, "between_those_O_Å": 2.95, "nearest_O's_metals": "In at 2.21 Å (5 O), In at 2.29 Å (6 O), In at 2.34 Å (6 O)", "Bader_charge_e": 0.6}]}, "search": "18 relaxations at neighbouring places, 28 NEBs and 29 saddles", "hops": [{"hop": "the proton moves to another O", "saddles_on_the_way": 2, "H_moves_Å": [0.89], "film's_change": {"furthest_move": "O by 0.92 Å", "move_over_0.5_Å": "3 O, 1 In and 1 Sn", "bonds_broken": "1 In–O and 1 Sn–O", "bonds_made": "2 In–O and 1 Sn–O"}, "saddle": {"its_unstable_mode_moves_most": "H", "hydrogen": [{"nearest_O_Å": 1.231, "next_O_Å": 1.27, "between_those_O_Å": 2.48, "nearest_O's_metals": "In at 2.16 Å (5 O), In at 2.20 Å (6 O), In at 2.26 Å (6 O)", "Bader_charge_e": 0.62}], "atoms_within_3.5_Å_of_the_moving_H_xyz": "H 0.00 0.00 0.00; O -1.00 0.52 0.49; O 1.14 -0.29 -0.45; O -0.26 1.00 -2.38; Ga 2.31 1.17 -0.06; In -0.86 2.34 -0.74; In -0.50 0.71 2.58; O 1.11 2.57 -0.19; In 1.07 -0.69 -2.64; O -2.17 -2.17 0.26; O -0.35 -1.39 2.81; In 2.52 -1.95 0.27; O 0.88 -3.09 0.17; In -3.19 -0.08 0.58; O 2.68 0.80 1.76; O -0.86 -1.72 -2.87", "imaginary_wavenumber_cm⁻¹": 1084}, "end": {"hydrogen_is": "a hydroxyl", "hydrogen": [{"nearest_O_Å": 0.994, "next_O_Å": 1.83, "between_those_O_Å": 2.79, "nearest_O's_metals": "Ga at 1.94 Å (4 O), In at 2.26 Å (6 O), In at 2.31 Å (5 O)", "Bader_charge_e": 0.62}]}, "end_over_the_start_eV": {"r²SCAN": 0.08, "HSE06": 0.06, "DD-PBE0": 0.06, "HISS": 0.09, "HSE06, relaxed": 0.07}, "barrier_eV": {"r²SCAN": 0.33, "HSE06": 0.4, "DD-PBE0": 0.41, "HISS": 0.57, "HSE06, relaxed": 0.43}, "barrier's_range_across_methods": {"eV": 0.23, "percent_of_their_mean": 54}, "zero-point_change_eV": -0.16, "other_saddles_that_slow_it": [{"over_r²SCAN's_highest_eV": {"r²SCAN": -0.18, "HSE06": -0.25, "DD-PBE0": -0.26, "HISS": -0.41}, "imaginary_wavenumber_cm⁻¹": 75, "zero-point_change_eV": -0.01, "prefactor_THz": {"100 °C": 3.1, "250 °C": 3.0, "400 °C": 2.9}}], "rates": {"100 °C": {"prefactor_THz": 1000.0, "log10_of_the_rate_per_second": {"r²SCAN": 10.2, "HSE06": 9.5, "DD-PBE0": 9.4, "HISS": 7.4, "HSE06, relaxed": 9.2}, "range_in_decades": 2.8, "H's_rate_over_D's": 2.5}, "250 °C": {"prefactor_THz": 260.0, "log10_of_the_rate_per_second": {"r²SCAN": 10.8, "HSE06": 10.4, "DD-PBE0": 10.3, "HISS": 8.9, "HSE06, relaxed": 10.2}, "range_in_decades": 1.8, "H's_rate_over_D's": 1.8}, "400 °C": {"prefactor_THz": 130.0, "log10_of_the_rate_per_second": {"r²SCAN": 11.1, "HSE06": 10.9, "DD-PBE0": 10.8, "HISS": 9.8, "HSE06, relaxed": 10.7}, "range_in_decades": 1.3, "H's_rate_over_D's": 1.5}}, "notes": ["Its rates, and H's over D's (in r²SCAN), count the other saddle given too, while the barrier and the prefactor beside them are those of r²SCAN's highest alone. A height over it is from single points at both saddles, as the search left them, with spin tested only at a narrow gap. Relaxed HSE06 takes HSE06's."]}, {"hop": "the proton moves to another O", "saddles_on_the_way": 1, "H_moves_Å": [1.53], "film's_change": {"furthest_move": "O by 0.36 Å"}, "saddle": {"its_unstable_mode_moves_most": "H", "hydrogen": [{"nearest_O_Å": 1.218, "next_O_Å": 1.3, "between_those_O_Å": 2.45, "nearest_O's_metals": "In at 2.20 Å (6 O), In at 2.24 Å (6 O), In at 2.31 Å (6 O), In at 2.45 Å (5 O)", "Bader_charge_e": 0.6}], "atoms_within_3.5_Å_of_the_moving_H_xyz": "H 0.00 0.00 0.00; O 0.27 0.36 -1.13; O -0.53 0.17 1.17; In -0.27 2.17 0.19; O 2.38 -0.77 0.10; In 1.70 -1.22 -1.84; In -1.59 0.20 -2.29; O 1.74 2.28 0.71; O -2.65 -1.05 -0.91; O -2.00 1.99 -1.04; In -2.63 -0.49 1.39; O -0.26 -2.21 -2.05; Ga 2.89 0.85 0.83; Ga -1.63 -2.65 -0.80; O -1.59 -2.62 1.08; In 0.08 0.18 3.29", "imaginary_wavenumber_cm⁻¹": 1243}, "end": {"hydrogen_is": "a hydroxyl", "hydrogen": [{"nearest_O_Å": 0.994, "next_O_Å": 1.74, "between_those_O_Å": 2.55, "nearest_O's_metals": "In at 2.26 Å (6 O), In at 2.28 Å (5 O), In at 2.31 Å (5 O), In at 2.38 Å (6 O)", "Bader_charge_e": 0.62}]}, "end_over_the_start_eV": {"r²SCAN": 0.81, "HSE06": 0.68, "DD-PBE0": 0.68, "HISS": 0.56, "HSE06, relaxed": 0.67}, "barrier_eV": {"r²SCAN": 1.08, "HSE06": 1.05, "DD-PBE0": 1.05, "HISS": 1.06, "HSE06, relaxed": 1.03}, "barrier's_range_across_methods": {"eV": 0.05, "percent_of_their_mean": 5}, "zero-point_change_eV": -0.13, "rates": {"100 °C": {"prefactor_THz": 2300.0, "log10_of_the_rate_per_second": {"r²SCAN": 0.8, "HSE06": 1.2, "DD-PBE0": 1.2, "HISS": 1.0, "HSE06, relaxed": 1.5}, "range_in_decades": 0.7, "H's_rate_over_D's": 5.8}, "250 °C": {"prefactor_THz": 540.0, "log10_of_the_rate_per_second": {"r²SCAN": 4.4, "HSE06": 4.7, "DD-PBE0": 4.6, "HISS": 4.5, "HSE06, relaxed": 4.9}, "range_in_decades": 0.5, "H's_rate_over_D's": 3.4}, "400 °C": {"prefactor_THz": 270.0, "log10_of_the_rate_per_second": {"r²SCAN": 6.4, "HSE06": 6.6, "DD-PBE0": 6.6, "HISS": 6.5, "HSE06, relaxed": 6.7}, "range_in_decades": 0.4, "H's_rate_over_D's": 2.6}}}, {"hop": "the proton moves to another O", "saddles_on_the_way": 1, "at_the_highest": "H turns on its O", "H_moves_Å": [2.82], "film's_change": {"furthest_move": "In by 0.58 Å", "move_over_0.5_Å": "1 In", "bonds_broken": "1 In–O", "bonds_made": "1 In–O"}, "saddle": {"its_unstable_mode_moves_most": "H", "hydrogen": [{"nearest_O_Å": 0.96, "next_O_Å": 2.54, "between_those_O_Å": 3.31, "nearest_O's_metals": "In at 2.13 Å (5 O), In at 2.18 Å (6 O)", "Bader_charge_e": 0.51}], "atoms_within_3.5_Å_of_the_moving_H_xyz": "H 0.00 0.00 0.00; O -0.16 -0.89 0.33; In 0.27 1.76 -1.47; In 0.61 -0.57 2.29; O 1.98 1.54 -0.37; O -0.97 1.21 2.03; In -2.30 -1.25 0.21; O 0.80 0.00 -2.75; O -2.90 0.76 0.13; O -0.53 2.95 0.03; O -1.62 1.38 -2.31; Ga 3.18 0.14 -0.42; Ga -2.13 2.27 0.89; O 2.65 -1.44 -1.17; O 1.78 1.02 2.78", "imaginary_wavenumber_cm⁻¹": 399}, "end": {"hydrogen_is": "a hydroxyl", "hydrogen": [{"nearest_O_Å": 1.054, "next_O_Å": 1.41, "between_those_O_Å": 2.46, "nearest_O's_metals": "Ga at 1.95 Å (5 O), In at 2.14 Å (5 O), In at 2.14 Å (7 O)", "Bader_charge_e": 0.62}]}, "end_over_the_start_eV": {"r²SCAN": 0.41, "HSE06": 0.35, "DD-PBE0": 0.35, "HISS": 0.3, "HSE06, relaxed": 0.34}, "barrier_eV": {"r²SCAN": 1.08, "HSE06": 1.03, "DD-PBE0": 1.03, "HISS": 1.03, "HSE06, relaxed": 1.02}, "barrier's_range_across_methods": {"eV": 0.06, "percent_of_their_mean": 6}, "zero-point_change_eV": -0.01, "rates": {"100 °C": {"prefactor_THz": 9.3, "log10_of_the_rate_per_second": {"r²SCAN": -1.6, "HSE06": -0.9, "DD-PBE0": -0.9, "HISS": -0.9, "HSE06, relaxed": -0.8}, "range_in_decades": 0.8, "H's_rate_over_D's": 1.5}, "250 °C": {"prefactor_THz": 9.3, "log10_of_the_rate_per_second": {"r²SCAN": 2.6, "HSE06": 3.1, "DD-PBE0": 3.1, "HISS": 3.1, "HSE06, relaxed": 3.1}, "range_in_decades": 0.6, "H's_rate_over_D's": 1.4}, "400 °C": {"prefactor_THz": 9.4, "log10_of_the_rate_per_second": {"r²SCAN": 4.9, "HSE06": 5.3, "DD-PBE0": 5.3, "HISS": 5.3, "HSE06, relaxed": 5.3}, "range_in_decades": 0.4, "H's_rate_over_D's": 1.3}}}]}, {"charge": "−1", "start": {"hydrogen_is": "H on metal", "hydrogen": [{"nearest_O_Å": 2.436, "its_metals": "In at 1.92 Å (5 O), In at 1.95 Å (4 O)", "Bader_charge_e": -0.46}]}, "search": "22 relaxations at neighbouring places, 13 NEBs and 17 saddles", "ionising": "It can give electrons to the conduction band, as it becomes a hydroxyl. In r²SCAN the lowest such way found has its top 0.53 eV over the start. That is only an upper bound, and has no rate, since the band lies well over its true edge at this k-point.", "hops": [{"hop": "H moves among the metals", "saddles_on_the_way": 2, "H_moves_Å": [3.92], "film's_change": {"furthest_move": "O by 0.64 Å", "move_over_0.5_Å": "1 O and 1 In", "bonds_broken": "1 Ga–O", "bonds_made": "1 In–O"}, "saddle": {"its_unstable_mode_moves_most": "H", "hydrogen": [{"nearest_O_Å": 2.426, "its_metals": "In at 1.96 Å (5 O)", "Bader_charge_e": -0.48}], "atoms_within_3.5_Å_of_the_moving_H_xyz": "H 0.00 0.00 0.00; In -0.60 -0.93 1.62; O 1.50 -1.51 1.16; O -2.40 -0.15 0.64; In 2.42 0.23 0.72; Ga -2.22 -0.14 -1.25; O 1.86 1.78 -0.47; O -0.94 0.34 -2.58; In 1.03 1.31 -2.34; O -1.28 2.57 0.92; O -0.72 -2.88 0.79; O -0.29 0.57 3.16; Ga 1.10 -3.18 0.31", "imaginary_wavenumber_cm⁻¹": 162}, "end": {"hydrogen_is": "H on metal", "hydrogen": [{"nearest_O_Å": 2.393, "its_metals": "Ga at 1.54 Å (3 O)", "Bader_charge_e": -0.35}]}, "end_over_the_start_eV": {"r²SCAN": -0.5, "HSE06": -0.55, "DD-PBE0": -0.56, "HISS": -0.71, "HSE06, relaxed": -0.56}, "barrier_eV": {"r²SCAN": 0.41, "HSE06": 0.41, "DD-PBE0": 0.41, "HISS": 0.4, "HSE06, relaxed": 0.41}, "barrier's_range_across_methods": {"eV": 0.01, "percent_of_their_mean": 3}, "zero-point_change_eV": -0.03, "rates": {"100 °C": {"prefactor_THz": 22.0, "log10_of_the_rate_per_second": {"r²SCAN": 7.8, "HSE06": 7.8, "DD-PBE0": 7.8, "HISS": 8.0, "HSE06, relaxed": 7.9}, "range_in_decades": 0.2, "H's_rate_over_D's": 1.4}, "250 °C": {"prefactor_THz": 19.0, "log10_of_the_rate_per_second": {"r²SCAN": 9.3, "HSE06": 9.3, "DD-PBE0": 9.3, "HISS": 9.4, "HSE06, relaxed": 9.4}, "range_in_decades": 0.1, "H's_rate_over_D's": 1.3}, "400 °C": {"prefactor_THz": 17.0, "log10_of_the_rate_per_second": {"r²SCAN": 10.1, "HSE06": 10.2, "DD-PBE0": 10.2, "HISS": 10.2, "HSE06, relaxed": 10.2}, "range_in_decades": 0.1, "H's_rate_over_D's": 1.2}}}, {"hop": "H moves among the metals", "saddles_on_the_way": 1, "H_moves_Å": [3.37], "film's_change": {"furthest_move": "O by 0.97 Å", "move_over_0.5_Å": "1 O and 1 In", "bonds_broken": "4 In–O", "bonds_made": "1 In–O"}, "saddle": {"its_unstable_mode_moves_most": "H", "hydrogen": [{"nearest_O_Å": 2.061, "its_metals": "In at 1.86 Å (5 O), In at 2.10 Å (6 O)", "Bader_charge_e": -0.32}], "atoms_within_3.5_Å_of_the_moving_H_xyz": "H 0.00 0.00 0.00; In 0.50 1.48 1.01; O -0.26 1.78 -1.01; O 0.90 -0.64 1.77; In 0.40 -2.05 0.18; O -1.18 -1.38 -1.22; In -2.16 0.93 -0.80; O -2.32 0.73 1.58; O -1.34 -2.23 1.60; In -0.99 -0.60 2.95; O 2.04 -2.19 -1.12; O -0.34 1.41 3.12", "imaginary_wavenumber_cm⁻¹": 466}, "end": {"hydrogen_is": "H on metal", "hydrogen": [{"nearest_O_Å": 2.218, "its_metals": "In at 1.90 Å (5 O), In at 1.97 Å (5 O), In at 2.44 Å (6 O)", "Bader_charge_e": -0.45}]}, "end_over_the_start_eV": {"r²SCAN": 0.39, "HSE06": 0.26, "DD-PBE0": 0.26, "HISS": 0.15, "HSE06, relaxed": 0.26}, "barrier_eV": {"r²SCAN": 1.3, "HSE06": 1.3, "DD-PBE0": 1.32, "HISS": 1.45, "HSE06, relaxed": 1.27}, "barrier's_range_across_methods": {"eV": 0.17, "percent_of_their_mean": 13}, "zero-point_change_eV": -0.04, "rates": {"100 °C": {"prefactor_THz": 140.0, "log10_of_the_rate_per_second": {"HSE06": -3.4, "DD-PBE0": -3.6, "HISS": -5.4, "HSE06, relaxed": -3.1}, "range_in_decades": 2.3, "H's_rate_over_D's": 1.6}, "250 °C": {"prefactor_THz": 120.0, "log10_of_the_rate_per_second": {"HSE06": 1.6, "DD-PBE0": 1.4, "HISS": 0.2, "HSE06, relaxed": 1.8}, "range_in_decades": 1.7, "H's_rate_over_D's": 1.5}, "400 °C": {"prefactor_THz": 120.0, "log10_of_the_rate_per_second": {"HSE06": 4.3, "DD-PBE0": 4.2, "HISS": 3.2, "HSE06, relaxed": 4.5}, "range_in_decades": 1.3, "H's_rate_over_D's": 1.4}}, "notes": ["At the saddle, in r²SCAN, the highest filled level lies over the conduction edge or within 0.3 eV of it, so in a larger cell the band may take its electrons."]}]}], "note_on_the_runs": "A run of rough relaxations has up to four, with the time of all and the steps of the longest.", "run_times": ["rough r²SCAN relaxations of a search, in our DFT code, 11 runs (156 atoms): 139 to 929 s each on 4 vCPUs (AMD EPYC, Intel Xeon).", "rough r²SCAN bands, with their saddles and descents, in our DFT code, 41 runs (156 atoms): 225 to 4,507 s each on 4 vCPUs (AMD EPYC, Intel Xeon).", "r²SCAN saddle search and single point, in our DFT code, 6 runs (156 atoms): 214 to 1,287 s each on 8 vCPUs (AMD EPYC, Intel Xeon).", "single points in HSE06, DD-PBE0, HISS, with the search for lower states, in our DFT code, 10 runs (156 atoms): 38 to 132 s each on one H100.", "HSE06 saddle search and single point, in our DFT code, 5 runs (156 atoms): 31 to 45 s each on one H100.", "r²SCAN relaxation and single point, in our DFT code, 5 runs (156 atoms): 160 to 502 s each on 8 vCPUs (AMD EPYC, Intel Xeon).", "HSE06 relaxation and single point, in our DFT code, 5 runs (156 atoms): 22 to 37 s each on one H100.", "the whole cell's rough r²SCAN force constants, by finite differences, in our DFT code, 8 runs (156 atoms): 149 to 240 s each on one H100.", "single points in r²SCAN, HSE06, DD-PBE0, HISS, with the search for lower states, in our DFT code, 2 runs (156 atoms): 44 to 47 s each on one H100."]}